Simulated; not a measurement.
{"material": "amorphous Ti₅₄Ni₄₆", "family": "amorphous metals", "design": {"base": "Ti", "second": "Ni", "second_percent": 46, "third": null, "third_percent": 0, "fourth": null, "fourth_percent": 0}, "nominal_atomic_percent": {"Ni": 46.0, "Ti": 54.0}, "method": "One cell of this glass, which learned potentials quenched from the melt and DFT then relaxed. One cell's values scatter about the glass's. So fast a quench leaves more disorder than a real glass has, and the composition may really crystallise or unmix. VASP then calculated the cells in r²SCAN at one k-point, without spin. A cell counts as relaxed if no force is over 0.15 eV/Å. For the moduli, our DFT code relaxed the atoms of this cell further, to a tolerance of 0.01 eV/Å, in r²SCAN at one k-point, at VASP's volume and with spin treated as in VASP. No atom moved by more than 0.04 Å. Our DFT code then relaxed the atoms again under each of six strains, at ±1%. A cell gives no moduli if an atom then moves by over 0.15 Å. One k-point is coarse for a metal, so a finer mesh could move the moduli either way. The moduli are Voigt's averages, an upper bound. Neighbours are counted within the mean of their solid-angle shells, and their means are over the atoms. The mean bond length averages each kind of bond's median. The formation energy is from the elements' crystals and molecules, whose runs had their own cutoff and k-meshes, with no correction.", "check_against_measurements": {"summary": "Against measurements on amorphous metals, this method's mean error, and its root-mean-square error in a change, were: density 3% high and 9% (31 cases); Young's modulus 9% low and 17% (58 cases, and 2 with no value). Over amorphous materials of all sorts, they were 1% high and 2% for 50 bond lengths, and 1% high and 13% for 53 coordination numbers. No formation energy or thermal conductivity was compared. Magnetisations were compared almost only for alloys rich in Fe, Co and Ni. The spins start parallel, so a dilute alloy can keep a moment here and really be no ferromagnet, as Co₄₅Y₅₅ did, with 0.12 T. Moduli for which DFT relaxed the atoms under strain, as here, weren't compared with measurements. In those that were, a learned potential proposed how the atoms shift, which relaxes them less fully, and so gives stiffer values. So this record's method is probably further below measured moduli, on average, than that comparison shows.", "properties": {"density": {"bar": "missed, with an error in a change of 9%, against a bar of 5.5% and 80% for predicting no change", "least_change_taken_as_resolved": "10%"}, "Young's modulus": {"bar": "unchecked", "least_change_taken_as_resolved": "22%"}}}, "atoms_in_the_cell": {"Ni": 46, "Ti": 54}, "density_g_per_cm3": 6.345, "youngs_modulus_gpa": 91.941, "mean_coordination": 12.5, "mean_bond_length_angstrom": 2.703, "formation_energy_ev_per_atom": -0.269, "bulk_modulus_gpa": 157.425, "shear_modulus_gpa": 32.774, "failures": [], "structure_from_the_learned_potential": {"cubic_cell_side_angstrom": 11.164, "positions_angstrom": {"Ni": [[0.062, 1.165, 9.265], [8.483, 4.786, 0.045], [7.372, 11.107, 10.057], [0.691, 6.727, 2.571], [11.031, 0.106, 4.925], [4.196, 5.546, 1.729], [8.028, 0.513, 1.305], [10.732, 10.236, 1.008], [3.18, 5.179, 9.726], [0.896, 9.982, 9.96], [7.797, 5.673, 3.619], [10.605, 8.105, 8.739], [10.527, 7.968, 0.006], [1.587, 7.43, 9.972], [5.076, 8.546, 4.118], [6.511, 2.073, 8.65], [3.025, 4.867, 5.24], [4.447, 3.476, 3.199], [6.728, 6.581, 8.272], [5.328, 1.363, 4.136], [7.738, 3.134, 6.655], [9.953, 2.017, 6.064], [8.765, 11.106, 6.392], [3.69, 7.315, 0.061], [1.599, 2.299, 1.734], [0.31, 8.055, 6.378], [5.785, 3.482, 10.629], [1.918, 10.346, 6.087], [7.963, 7.345, 5.809], [3.621, 9.594, 1.607], [7.314, 6.779, 1.036], [1.002, 1.563, 6.752], [9.904, 6.87, 4.336], [6.551, 1.104, 6.257], [10.786, 4.695, 3.27], [3.582, 2.699, 9.464], [3.013, 9.92, 3.877], [6.828, 3.512, 4.081], [0.771, 3.691, 5.42], [5.824, 10.47, 0.688], [7.076, 9.882, 5.294], [4.06, 9.686, 7.834], [4.619, 5.814, 6.666], [9.922, 3.138, 9.99], [10.133, 8.523, 2.52], [4.442, 1.549, 7.429]], "Ti": [[10.722, 5.621, 9.85], [6.932, 5.268, 6.165], [5.722, 5.921, 10.508], [8.089, 4.399, 8.798], [8.802, 1.369, 8.304], [3.703, 3.28, 0.726], [10.953, 3.899, 1.02], [5.198, 4.185, 8.318], [8.731, 3.083, 2.29], [4.471, 10.741, 5.618], [3.072, 7.793, 5.822], [10.442, 1.306, 0.568], [7.796, 2.322, 10.854], [6.293, 10.457, 3.054], [2.61, 3.398, 7.219], [6.235, 8.758, 9.856], [1.346, 3.266, 9.951], [9.527, 6.297, 1.734], [1.806, 5.759, 0.603], [9.311, 4.244, 5.039], [10.924, 2.251, 3.678], [0.904, 6.075, 4.988], [5.049, 3.172, 5.698], [2.495, 0.534, 8.388], [9.408, 10.791, 3.024], [3.028, 7.348, 3.016], [9.559, 9.136, 5.287], [6.52, 4.564, 1.743], [9.77, 6.37, 7.168], [6.229, 10.754, 7.922], [1.785, 8.822, 8.078], [8.333, 8.933, 7.807], [10.927, 10.635, 7.463], [2.062, 0.649, 0.011], [1.196, 0.062, 2.723], [3.837, 0.746, 2.23], [8.065, 1.472, 4.485], [5.156, 5.896, 4.071], [2.149, 4.269, 3.099], [4.925, 0.976, 10.374], [10.781, 3.638, 7.698], [7.626, 8.061, 3.461], [8.112, 9.21, 0.932], [0.899, 8.83, 4.136], [5.439, 8.034, 1.56], [5.801, 8.152, 6.454], [1.432, 8.724, 1.054], [1.548, 5.926, 7.841], [9.588, 10.155, 9.982], [8.474, 7.114, 9.989], [6.138, 1.931, 1.91], [2.514, 1.695, 4.792], [4.03, 7.242, 8.606], [3.574, 9.606, 10.318]]}}, "structure_relaxed_by_dft": {"cubic_cell_side_angstrom": 11.142, "positions_angstrom": {"Ni": [[0.101, 1.173, 9.212], [8.547, 4.834, 0.034], [7.399, 0.03, 10.114], [0.684, 6.654, 2.451], [10.963, 0.103, 4.89], [4.284, 5.454, 1.628], [7.914, 0.552, 1.358], [10.728, 10.146, 0.977], [3.33, 5.082, 9.833], [0.886, 9.955, 9.898], [7.754, 5.67, 3.789], [10.616, 8.064, 8.758], [10.422, 7.788, 0.141], [1.536, 7.45, 9.984], [5.032, 8.507, 4.136], [6.416, 2.136, 8.716], [3.036, 4.931, 5.206], [4.49, 3.527, 3.199], [6.711, 6.592, 8.166], [5.287, 1.346, 4.115], [7.789, 3.11, 6.672], [9.959, 1.982, 6.09], [8.692, 11.132, 6.384], [3.703, 7.295, 0.056], [1.495, 2.234, 1.757], [0.217, 8.076, 6.363], [5.643, 3.555, 10.677], [1.898, 10.338, 6.058], [7.931, 7.398, 5.848], [3.644, 9.451, 1.655], [7.492, 6.913, 0.757], [1.04, 1.577, 6.723], [9.876, 6.859, 4.383], [6.52, 1.199, 6.216], [10.831, 4.653, 3.305], [3.6, 2.655, 9.408], [3.016, 9.958, 3.853], [6.827, 3.473, 4.163], [0.768, 3.702, 5.424], [5.764, 10.437, 0.678], [7.022, 9.903, 5.241], [4.081, 9.658, 7.849], [4.635, 5.808, 6.637], [9.89, 3.139, 10.006], [10.111, 8.496, 2.579], [4.409, 1.559, 7.359]], "Ti": [[10.745, 5.638, 9.835], [6.97, 5.241, 6.175], [5.801, 5.948, 10.461], [8.072, 4.351, 8.795], [8.767, 1.349, 8.392], [3.58, 3.182, 0.767], [10.947, 3.873, 1.003], [5.158, 4.259, 8.292], [8.737, 3.036, 2.279], [4.423, 10.725, 5.611], [3.072, 7.746, 5.81], [10.354, 1.208, 0.412], [7.701, 2.448, 10.872], [6.246, 10.455, 3.016], [2.598, 3.39, 7.196], [6.245, 8.839, 9.796], [1.378, 3.226, 9.922], [9.437, 6.168, 1.926], [1.876, 5.691, 0.574], [9.321, 4.174, 5.01], [10.927, 2.241, 3.682], [0.928, 6.088, 4.959], [4.963, 3.194, 5.647], [2.518, 0.514, 8.377], [9.395, 10.755, 2.937], [3.048, 7.229, 2.985], [9.545, 9.176, 5.217], [6.637, 4.751, 1.805], [9.752, 6.333, 7.119], [6.222, 10.873, 7.923], [1.775, 8.786, 8.015], [8.339, 9.019, 7.765], [10.905, 10.663, 7.448], [2.026, 0.617, 11.116], [1.149, 0.025, 2.698], [3.81, 0.683, 2.154], [8.082, 1.423, 4.415], [5.165, 5.91, 4.09], [2.168, 4.233, 3.106], [4.859, 0.945, 10.439], [10.741, 3.608, 7.693], [7.557, 8.039, 3.483], [8.076, 9.211, 0.94], [0.975, 8.781, 4.126], [5.493, 7.901, 1.522], [5.782, 8.247, 6.561], [1.419, 8.664, 1.044], [1.552, 5.879, 7.801], [9.528, 10.042, 9.937], [8.464, 7.087, 9.728], [6.087, 2.052, 1.922], [2.522, 1.691, 4.741], [3.987, 7.167, 8.631], [3.532, 9.558, 10.321]]}}, "run_times": ["tight r²SCAN relaxation in our DFT code, 6 runs (100 atoms): 33 to 100 s each on 16 vCPUs (AMD EPYC, Intel Xeon).", "r²SCAN relaxations in our DFT code at a strain of each sign, 21 runs (100 atoms): 52 to 289 s each on 16 vCPUs (AMD EPYC, Intel Xeon)."]}